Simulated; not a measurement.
{"formula": "AgGaSe2", "space_group": "I-42d", "property": "relaxed structure and ground state", "method": {"name": "rVV10", "program": "VASP 6.6.1", "in_general": "The crystal is relaxed with density functional theory in VASP, a plane-wave PAW code, using rVV10, a nonlocal van der Waals functional, with spin. DFT starts from a learned potential's guess (PET-MAD or PET-OMat) where that lies near the starting structure, and from the starting structure too where the guess goes far. A few collinear magnetic orders are tried wherever a moment survives, and the relaxation keeps the starting symmetry unless such an order lowers it. All this is at 0 K, for perfectly ordered crystals, without zero-point energy, spin–orbit coupling or a Hubbard U. VASP gives the energies, forces and stresses, and our own optimiser moves the atoms and the cell, with the stress corrected for the finite cutoff."}, "values": {"volume_Å3_per_atom": 26.13, "density_g_per_cm3": 5.33, "formation_energy_eV_per_atom": -0.398, "band_gap_eV": 0.0, "magnetic_order": "none"}, "structure": {"cell": {"a": 6.082, "c": 11.303}, "sites": [["Ag", "4a", 0, 0, 0], ["Ga", "4b", 0, 0, 0.5], ["Se", "8d", 0.2775, 0.25, 0.125]], "relaxed_in": "rVV10", "starting_structure": "a measured one from the Crystallography Open Database", "before_relaxation": {"space_group": "I-42d", "cell": {"a": 5.973, "c": 10.88}, "sites": [["Ag", "4a", 0, 0, 0], ["Ga", "4b", 0, 0, 0.5], ["Se", "8d", 0.27, 0.25, 0.125]]}}, "measured": ["Measured at an unlisted temperature: a = 5.973 Å and c = 10.880 Å (Hahn et al., Zeitschrift für anorganische und allgemeine Chemie, 1953; COD 1509351). The relaxed volume is 7.7% larger. In the measured cell, the relaxed fractional coordinates put every atom within 0.05 Å of its measured place."], "notes_on_the_results": {"notes": ["Relaxed AgGaSe₂: space group I-42d, 8 atoms in the primitive cell, 26.13 Å³ per atom, 5.33 g/cm³", "Neighbours: Ag has 4 Se at 2.68 Å [AgSe₄ tetrahedron, angles 106 to 116°]. Ga has 4 Se at 2.48 Å [GaSe₄ tetrahedron]. Se has 2 Ga at 2.48 Å and 2 Ag at 2.68 Å.", "Formation energy: −0.398 eV per atom, from fcc Ag (space group Fm-3m), α-Ga (space group Cmce) and trigonal Se (space group P3_121).", "Magnetism: no moments. No lower state came from starting with parallel spins.", "Band gap (rVV10): none, or under 0.05 eV, as the valence and conduction bands touch or nearly do. They are at most 0.01 eV apart, and the search goes no further. The density of states at the Fermi level, averaged over about 0.1 eV, is under 0.02 per eV per atom."]}, "run_times": {"this_calculation": ["VASP, rVV10 single point, 4 runs (8 atoms): from 30 s (3×3×3 k-mesh, spin-polarised, light settings) to 94 s (147 k-points, spin-polarised, light settings) on 16 vCPUs, summing to 4.1 min.", "The learned potential PET-OMat, finite-difference Hessian to precondition DFT's relaxation (8 atoms): 7 s on 4 vCPUs (AMD EPYC).", "VASP, rVV10 relaxation (8 atoms, 5×5×5 k-mesh, 3 steps): 2.6 min on 16 vCPUs (Intel Xeon).", "VASP, rVV10 single point with band energies (8 atoms, 245 k-points, bands at 272 k-points): 4.1 min on 16 vCPUs (AMD EPYC).", "Together these used 2.9 vCPU-hours."]}}